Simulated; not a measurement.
{"formula": "Hf2TeS6", "space_group": "C2/m", "property": "phonon spectrum", "method": {"name": "harmonic phonons by finite displacements in r²SCAN+rVV10", "program": "The DFT code for the forces and phonopy 4.13 for the interpolation, with our own scripts for the force constants and sums", "known_error": "In our tests of r²SCAN on insulators without moments, the highest optical frequency at Γ, without any longitudinal shift, was typically 1.3% from the measured one (91 crystals) and the entropy at 298 K 1.2% (62), with nine in ten within about 6 and 4%, but one soft polar mode was 30% too low."}, "notes": ["The force constants are from frozen waves at 6 distinct wavevectors, on a superlattice that is at least 7 Å across.", "The LO–TO splitting is from Born charges and ε∞ found by perturbation theory with r²SCAN.", "The optical frequencies at Γ are without the shift of the longitudinal modes.", "The sums over the modes are given whether or not the crystal survives to each temperature, and leave out anharmonicity and thermal expansion.", "An instability between the calculated wavevectors could be missed, as could a weak one to a uniform strain.", "The Debye temperature is that of a Debye spectrum with the same mean frequency, and can lie far from the usual one, which rests on the sound waves.", "The dispersion's lines are in the reciprocal axes of the conventional cell, and run from Γ up to the wave that doubles the primitive cell. A point with * is interpolated, which is least sure for the lowest branches, and can make a real mode imaginary. At ζ = 0 the longitudinal modes have their shift for that direction. On a superlattice under 10 Å across, a low mode with * can be off by half or more, as one was in our test of HfVGe. Here the interpolation may well make the lowest modes too soft.", "Wavevectors q are in the reciprocal axes of the conventional cell.", "The values leave out spin–orbit coupling.", "The remaining notes are on the crystal's structure and ground state.", "The gap in r²SCAN+rVV10 is typically 20 to 30% too narrow, by our tests."], "caution": "Some of these results are doubtful; see the notes after them.", "values": {"has_imaginary_modes": false, "highest_frequency_cm-1": 332, "optical_frequencies_at_gamma_cm-1": [39, 53, 55, 70, 115, 123, 128, 134, 178, 189, 204, 243, 243, 245, 256, 261, 267, 275, 290, 294, 302, 311, 326, 328], "highest_longitudinal_frequency_at_gamma_cm-1": 329, "frequencies_at_zone_boundary_cm-1": {"q = (1/2, 1/2, 0)": [13, 53, 54, 67, 81, 95, 115, 144, 146, 165, 183, 200, 225, 239, 247, 249, 251, 255, 256, 262, 279, 280, 286, 303, 303, 328, 329], "q = (1, 0, 1/2)": [17, 19, 35, 43, 50, 58, 70, 112, 130, 132, 140, 177, 186, 206, 242, 244, 246, 255, 261, 265, 275, 284, 300, 311, 321, 326, 331], "q = (1/2, 1/2, 1/2)": [24, 54, 55, 70, 83, 96, 117, 141, 144, 162, 182, 193, 227, 239, 247, 249, 251, 257, 260, 266, 282, 282, 287, 297, 297, 327, 328], "q = (1, 0, 0)": [29, 31, 35, 45, 54, 61, 77, 87, 122, 138, 166, 194, 204, 241, 245, 249, 253, 257, 265, 269, 287, 288, 300, 310, 313, 323, 328], "q = (0, 0, 1/2)": [31, 32, 33, 44, 56, 60, 78, 88, 119, 138, 166, 192, 199, 244, 245, 254, 256, 258, 259, 273, 283, 287, 293, 310, 320, 322, 326]}, "dispersion_cm-1": {"(ζ, 0, 0)": {"ζ = 0": [0, 0, 0, 39, 53, 55, 70, 115, 124, 128, 178, 189, 193, 243, 243, 245, 256, 261, 267, 275, 275, 291, 295, 302, 321, 326, 328], "ζ = 1/2*": [16, 26, 39, 39, 41, 57, 67, 111, 118, 134, 172, 192, 198, 242, 245, 248, 255, 256, 264, 273, 279, 292, 301, 302, 319, 325, 328], "ζ = 1": [29, 31, 35, 45, 54, 61, 77, 87, 122, 138, 166, 194, 204, 241, 245, 249, 253, 257, 265, 269, 287, 288, 300, 310, 313, 323, 328]}, "(0, ζ, 0)": {"ζ = 0": [0, 0, 0, 53, 55, 55, 70, 123, 128, 134, 158, 189, 204, 243, 243, 245, 256, 261, 267, 275, 290, 294, 302, 306, 311, 326, 328], "ζ = 1/2*": [13, 54, 54, 68, 86, 86, 119, 143, 148, 166, 183, 195, 228, 240, 245, 250, 251, 254, 257, 261, 279, 282, 286, 302, 303, 328, 328], "ζ = 1": [29, 31, 35, 45, 54, 61, 77, 87, 122, 138, 166, 194, 204, 241, 245, 249, 253, 257, 265, 269, 287, 288, 300, 310, 313, 323, 328]}, "(0, 0, ζ)": {"ζ = 0": [0, 0, 0, 39, 53, 55, 70, 115, 124, 128, 178, 189, 189, 243, 243, 245, 256, 261, 267, 271, 275, 292, 296, 302, 318, 326, 328], "ζ = 1/4*": [17, 25, 37, 43, 47, 57, 67, 111, 117, 134, 171, 191, 194, 243, 245, 247, 256, 261, 262, 274, 277, 290, 294, 306, 319, 324, 328], "ζ = 1/2": [31, 32, 33, 44, 56, 60, 78, 88, 119, 138, 166, 192, 199, 244, 245, 254, 256, 258, 259, 273, 283, 287, 293, 310, 320, 322, 326]}}, "density_of_states": {"bin_width_cm-1": 20, "percent_of_modes": [1, 4, 10, 5, 4, 4, 6, 3, 3, 5, 4, 7, 12, 9, 10, 9, 5]}, "mean_frequency_cm-1": 198, "mean_frequency_by_element_cm-1": {"Hf": 106, "Te": 112, "S": 243}, "debye_temperature_of_the_mean_frequency_K": 380, "widest_gap_cm-1": 0, "zero_point_energy_meV_per_atom": 36.8, "vibrational_free_energy_meV_per_atom": {"50 K": 36, "100 K": 32, "200 K": 14, "298 K": -14, "600 K": -142, "1000 K": -371}, "vibrational_entropy_J_per_K_mol_atoms": {"50 K": 4.4, "100 K": 11.1, "200 K": 23.1, "298 K": 31.8, "600 K": 48.4, "1000 K": 61.0}, "isochoric_heat_capacity_J_per_K_mol_atoms": {"50 K": 6.3, "100 K": 13.5, "200 K": 20.6, "298 K": 22.8, "600 K": 24.4, "1000 K": 24.7}, "isochoric_specific_heat_at_298_K_J_per_g_K": 0.303, "mean_on_site_force_constant_N_per_m": {"Hf": 174, "Te": 148, "S": 120}, "rms_displacement_along_one_axis_at_298_K_Å": null, "rms_displacement_along_one_axis_at_0_K_Å": null, "rms_displacement_by_axis_at_298_K_Å": null}, "structure": {"cell": {"a": 16.123, "b": 3.676, "c": 7.354, "beta": 102.36}, "sites": [["Hf", "4i", 0.3307, 0, 0.6625], ["Te", "2a", 0, 0, 0], ["S", "4i", 0.1673, 0, 0.0951], ["S", "4i", 0.1698, 0, 0.5785], ["S", "4i", 0.4932, 0, 0.7389]], "relaxed_in": "r²SCAN+rVV10", "starting_structure": "a calculated one from the Alexandria database"}, "ground_state": {"method": "r²SCAN+rVV10", "program": "dft", "energy_above_hull_meV_per_atom": 71, "magnetic_order": "none"}, "notes_on_the_results": {"notes": ["No mode is imaginary at the wavevectors that were calculated. Between them the interpolation dips to 3i cm⁻¹ in a few modes, which is probably its own error.", "The zone's boundary is listed only where a wave doubles the cell. The softest mode there has 93% of its kinetic energy on Te, and moves the atoms mostly along c. Te moves furthest.", "The spectrum has no gap wider than 6 cm⁻¹.", "The displacements are unsettled and may be far off, and the sums at 50 to 200 K are less sure than the rest, since they rest on the longest waves, which the interpolation makes too soft."]}, "run_times": {"this_property": ["r²SCAN+rVV10 single point (9 atoms, 120 k-points): 17 s on 4 vCPUs (AMD EPYC).", "r²SCAN+rVV10 single point, 80 runs: from 7 s (9 atoms, 120 k-points) to 26 s (18 atoms, 60 k-points) on 16 vCPUs (AMD EPYC), summing to 20 min.", "r²SCAN DFPT permittivity and Born charges with their ground state (9 atoms, 80 k-points, further k-points of its own for the field's response): 30 s on 16 vCPUs (AMD EPYC).", "phonopy, phonon spectrum and thermal properties from given force constants (9 atoms): 3 s on 4 vCPUs (Intel Xeon).", "phonopy, phonon density of states from given force constants (9 atoms): 2 s on 4 vCPUs (Intel Xeon).", "phonopy, phonon dispersion from given force constants (9 atoms): 1 s on 4 vCPUs (Intel Xeon).", "Together these used 5.4 vCPU-hours."]}}